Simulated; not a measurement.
{"molecule": "Rh(MeCp)", "what": "How (methylcyclopentadienyl)rhodium ionises, takes up an electron and breaks into ions, in the gas", "formula": "C6H7Rh", "ligands": {"MeCp": "methylcyclopentadienyl"}, "about": "Each species is calculated as one molecule in vacuum, in its lowest form found. Molecules are chosen to fill series, and some have never been made.", "series": ["The ions of M(MeCp), in the gas", "The ions of RhX, in the gas", "The ions of Rh(MeCp)(C2H4)ₙ, in the gas", "The ions of Rh(MeCp)(CO)ₙ, in the gas", "Ions by the loss of MeCp from M(MeCp), in the gas", "Ions by the loss of X from RhX, in the gas", "Ions by the loss of MeCp from Rh(MeCp)(C2H4)ₙ, in the gas", "Ions by the loss of MeCp from Rh(MeCp)(CO)ₙ, in the gas"], "method": {"program": "PySCF 2.15.1, with density fitting. Our own code converges most of its orbitals, by direct minimisation, moves the atoms, and does some of its sums in a faster order.", "structures": "Relaxed in ωB97X-D3(BJ) and def2-TZVP (def2-SVP on C and H past 12 atoms), with core potentials beyond Kr, and with diffuse s and p functions for an anion. Differences of its forces gave the harmonic vibrations. Hirshfeld's charges and spins rest on spherical, spin-restricted Hartree–Fock atoms in their ground configurations, with fractional fillings.", "search": "A neutral's shapes, conformers and spins were searched with the learned potential OrbMol-v2, and then with DFT. Each ion was relaxed in its likely spins, first in def2-SVP, from the neutral's structure, from forms that the potential proposed and, with up to 8 atoms, from stretched and bent ones. It's the lowest form that any start reached, even if its bonds changed. Other isomers weren't searched for, and may lie lower.", "energies": "Differences of single points on those structures, with all electrons and scalar relativity (X2C), in x2c-TZVPPall with diffuse s, p and d functions (on H, x2c-TZVPall with a diffuse s). Each electronic state is the lowest found in ωB97X-D3(BJ), and the other methods start from it. Open shells are unrestricted, and so is a singlet where that was found to lower it. The main method is ωB97M-V, whose VV10 term is added after convergence, and B2GP-PLYP is a double hybrid. Each species has the spin that is lowest in ωB97M-V, unless all three other functionals put another lower. PBE0, and r²SCAN more so, tend to spread a hole or an extra electron too widely, which makes such ions too stable. An anion counts only if it holds its electron, in ωB97M-V and at its own structure, since the energy of one that doesn't depends on the basis.", "CCSD(T)": "On BHandHLYP's determinant of the same state, in x2c-QZVPPall with diffuse s to f functions (on H, x2c-TZVPPall with diffuse s and p). The empty orbitals are cut to the natural ones with fillings over about 10⁻⁴, and MP2 adds the rest. The valence is correlated, with the outer core of groups 1 to 12 and the filled d shell of groups 13 and 14. It isn't extrapolated to a complete basis.", "shared_terms": "Every method's value includes the same spin–orbit shift, from two-component X2C with Boettger's screening, in a split-valence basis, with 30% exact and 70% non-collinear Slater exchange, whose spin part is scaled where a transition metal's spin would otherwise change. In tests that scaling itself lowered a state by up to 0.14 eV (2% of an ionisation energy), and which states had it isn't recorded. The shift can also miss much of a degenerate level's lowering, which matters most in small radicals of heavy metals. Adiabatic values and thresholds are for 0 K, with the same unscaled zero-point energies. Vertical ones have none. An affinity is positive where the anion lies below the neutral.", "neutrals_whose_search_was_refined_in_PBE0-D3(BJ)_in_dft": ["Rh(MeCp)", "MeCp"]}, "checks_against_measurements": ["On 24 measured vertical ionisation energies of transition metals' compounds (d⁰ and d¹⁰ halides and oxides, metallocenes and two carbonyls), ωB97M-V is off by a mean of 0.22 eV (2.3%), which passes the limit of 5% that was set beforehand, as do its trends. It had no case like this one, so this counts as unchecked.", "On 23 measured adiabatic ionisation energies of transition metals' compounds (small oxides, carbonyls, Cp compounds and three monofluorides), ωB97M-V is off by a mean of 0.22 eV (2.9%), which passes the limit of 5% that was set beforehand, as do its trends. It had no case like this one, so this counts as unchecked.", "On 36 measured adiabatic electron affinities of transition metals' compounds (mostly oxides and carbonyls, with only two halides), ωB97M-V is off by a mean of 0.20 eV (9.8%), which passes the limit of 12% that was set beforehand, as do its trends. It had no case like this one, so this counts as unchecked.", "On 14 measured vertical detachment energies (two thirds of them of metal halides' closed-shell anions), ωB97M-V is off by a mean of 0.13 eV (2.7%), but that is too few to judge. It gave no value for 1 more. Its mean signed error is -2.0%, and its largest is 0.22 eV. Its differences between related molecules are 17% off, and 5 of the 5 that are clearly not zero have the right sign. The other methods' mean errors are PBE0-D3(BJ) 11.1% on 14, r²SCAN-D4 15.0% on 14, B2GP-PLYP-D3(BJ) 5.4% on 14, CCSD(T) 1.2% on 14.", "On 16 measured thresholds of dissociative ionisation (of halomethanes, three hydrides and three carbonyls), ωB97M-V is off by a mean of 0.25 eV (2.1%), which passes the limit of 3% that was set beforehand, as do its trends. It had no case like this one, so this counts as unchecked.", "Vertical affinities and the other thresholds have no check of their own."], "check_of_the_search": "120 of these molecules, of up to 25 atoms, were drawn at random and calculated again from other starts, with twice the search. Of 63 main-group ones, 59 kept their ionisation energies and adiabatic affinity within 0.05 eV (about 0.5% of an ionisation energy), and in 1 a value changed by over 0.2 eV or only one search found the ion. Of 57 with a transition metal, 54 kept their ionisation energies and adiabatic affinity within 0.05 eV (about 0.5% of an ionisation energy), and in none a value changed by over 0.2 eV or only one search found the ion.", "check_in_a_second_code": "Psi4 1.11 repeated ωB97M-V's single points for 56 small molecules drawn at random, from its own first guess and with no search for the electronic state. Of 99 adiabatic ionisation energies and affinities, 88 agree within 0.02 eV (about 0.2% of an ionisation energy, or 1% of an affinity), and 9 differ by over 0.1 eV. In 8 of those Psi4's total energies are the higher, as they would be if it stopped in a higher state. The median difference is 0.3 meV. ", "doubts": ["One determinant may give only part of the spin–orbit lowering of the free Rh, so thresholds that produce it may be too high.", "One determinant may give only part of the spin–orbit lowering of the free Rh⁺, so thresholds that produce it may be too high.", "One determinant may give only part of the spin–orbit lowering of the free Rh⁻, so thresholds that produce it may be too high.", "Some of these results are doubtful; see the notes after them."], "ionisation": {"vertical_ionisation_energy": {"eV": {"ωB97M-V": 6.48, "PBE0-D3(BJ)": 6.46, "r²SCAN-D4": 6.38, "B2GP-PLYP-D3(BJ)": 6.54, "CCSD(T)": 6.39}, "agreement": "They agree on its sign, and span 0.16 eV (2% of ωB97M-V's).", "of_which_eV": {"spin–orbit": -0.02}}, "adiabatic_ionisation_energy": {"eV": {"ωB97M-V": 6.3, "PBE0-D3(BJ)": 6.26, "r²SCAN-D4": 6.19, "B2GP-PLYP-D3(BJ)": 6.16, "CCSD(T)": 6.2}, "agreement": "They agree on its sign, and span 0.14 eV (2% of ωB97M-V's).", "of_which_eV": {"zero-point": 0.01, "spin–orbit": 0.0}}, "the_ion's_relaxation_from_the_neutral's_structure_in_ωB97M-V_eV": -0.21, "the_orbital_that_is_emptied_in_ωB97M-V": {"percent_on": {"C 2p": 51, "Rh 4d": 44}, "rms_radius_Å": 1.8, "without_that_electron_it_is_a": "doublet"}}, "attachment": {"vertical_electron_affinity": {"eV": {"ωB97M-V": 0.43, "PBE0-D3(BJ)": 0.59, "r²SCAN-D4": 0.76, "B2GP-PLYP-D3(BJ)": 0.59, "CCSD(T)": 0.73}, "agreement": "They agree on its sign, and span 0.33 eV (77% of ωB97M-V's).", "of_which_eV": {"spin–orbit": 0.0}}, "adiabatic_electron_affinity": {"eV": {"ωB97M-V": 0.5, "PBE0-D3(BJ)": 0.62, "r²SCAN-D4": 0.77, "B2GP-PLYP-D3(BJ)": 0.62, "CCSD(T)": 0.76}, "agreement": "They agree on its sign, and span 0.27 eV (54% of ωB97M-V's).", "of_which_eV": {"zero-point": 0.03, "spin–orbit": 0.0}}, "anion's_vertical_detachment_energy": {"eV": {"ωB97M-V": 0.51, "PBE0-D3(BJ)": 0.66, "r²SCAN-D4": 0.83, "B2GP-PLYP-D3(BJ)": 0.67, "CCSD(T)": 0.81}, "agreement": "They agree on its sign, and span 0.32 eV (63% of ωB97M-V's).", "of_which_eV": {"spin–orbit": 0.0}}, "the_ion's_relaxation_from_the_neutral's_structure_in_ωB97M-V_eV": -0.03, "the_extra_electron's_orbital_in_the_relaxed_anion_in_ωB97M-V": {"percent_on": {"Rh 5s": 84, "beyond the free atoms' filled and partly filled shells": 12}, "rms_radius_Å": 2.5, "without_that_electron_it_is_a": "triplet"}}, "breaking": {"a_threshold_is": "The least energy that an electron has to bring, for two parts at rest in their lowest forms. An ion can appear later than that, since no barrier or rate of breaking is calculated, and attachment happens only at the molecule's resonances, which aren't calculated either. A negative threshold means that the step gives out energy. To break a bond into neutrals or an ion pair, an electron usually has to excite the molecule first, which can take several eV more than the energy given. Only the breaks that are listed were calculated, and another, such as one within a ligand or the loss of H2 or HX, may need less.", "breaks": [{"parts": [{"species": "Rh", "name": "rhodium atom", "spins": {"Rh": "quartet", "Rh⁺": "triplet", "Rh⁻": "triplet"}, "in_ωB97M-V_eV": {"adiabatic ionisation energy": 7.11, "adiabatic electron affinity": 1.0}}, {"species": "MeCp", "name": "methylcyclopentadienyl radical", "spins": {"MeCp": "doublet", "MeCp⁺": "triplet", "MeCp⁻": "singlet"}, "in_ωB97M-V_eV": {"adiabatic ionisation energy": 8.0, "adiabatic electron affinity": 1.6}}], "thresholds": [{"bond dissociation energy at 0 K": "Rh(MeCp) → Rh + MeCp", "eV": {"ωB97M-V": 3.19, "PBE0-D3(BJ)": 2.97, "r²SCAN-D4": 3.02, "B2GP-PLYP-D3(BJ)": 3.15, "CCSD(T)": 3.24}, "agreement": "They agree on its sign, and span 0.27 eV (8% of ωB97M-V's).", "of_which_eV": {"zero-point": -0.09, "spin–orbit": -0.05}}, {"dissociative ionisation": "e⁻ + Rh(MeCp) → Rh⁺ + MeCp + 2 e⁻", "eV": {"ωB97M-V": 10.3, "PBE0-D3(BJ)": 10.5, "r²SCAN-D4": 10.72, "B2GP-PLYP-D3(BJ)": 10.54, "CCSD(T)": 10.68}, "agreement": "They agree on its sign, and span 0.42 eV (4% of ωB97M-V's).", "of_which_eV": {"zero-point": -0.09, "spin–orbit": -0.06}, "dissociation_energy_of_Rh(MeCp)⁺_into_these_in_ωB97M-V_eV": 4.0}, {"dissociative ionisation": "e⁻ + Rh(MeCp) → Rh + MeCp⁺ + 2 e⁻", "eV": {"ωB97M-V": 11.19, "PBE0-D3(BJ)": 10.88, "r²SCAN-D4": 10.86, "B2GP-PLYP-D3(BJ)": 11.03, "CCSD(T)": 11.33}, "agreement": "They agree on its sign, and span 0.47 eV (4% of ωB97M-V's).", "of_which_eV": {"zero-point": -0.06, "spin–orbit": -0.05}, "dissociation_energy_of_Rh(MeCp)⁺_into_these_in_ωB97M-V_eV": 4.89}, {"dissociative attachment": "e⁻ + Rh(MeCp) → Rh⁻ + MeCp", "eV": {"ωB97M-V": 2.19, "PBE0-D3(BJ)": 2.06, "r²SCAN-D4": 2.01, "B2GP-PLYP-D3(BJ)": 2.18, "CCSD(T)": 2.11}, "agreement": "They agree on its sign, and span 0.18 eV (8% of ωB97M-V's).", "of_which_eV": {"zero-point": -0.09, "spin–orbit": -0.06}, "dissociation_energy_of_Rh(MeCp)⁻_into_these_in_ωB97M-V_eV": 2.69}, {"dissociative attachment": "e⁻ + Rh(MeCp) → Rh + MeCp⁻", "eV": {"ωB97M-V": 1.59, "PBE0-D3(BJ)": 1.43, "r²SCAN-D4": 1.52, "B2GP-PLYP-D3(BJ)": 1.49, "CCSD(T)": 1.59}, "agreement": "They agree on its sign, and span 0.16 eV (10% of ωB97M-V's).", "of_which_eV": {"zero-point": -0.11, "spin–orbit": -0.05}, "dissociation_energy_of_Rh(MeCp)⁻_into_these_in_ωB97M-V_eV": 2.09}, {"ion pair": "e⁻ + Rh(MeCp) → Rh⁺ + MeCp⁻ + e⁻", "eV": {"ωB97M-V": 8.7, "PBE0-D3(BJ)": 8.95, "r²SCAN-D4": 9.22, "B2GP-PLYP-D3(BJ)": 8.89, "CCSD(T)": 9.03}, "agreement": "They agree on its sign, and span 0.52 eV (6% of ωB97M-V's).", "of_which_eV": {"zero-point": -0.11, "spin–orbit": -0.06}}]}], "notes": ["In ωB97M-V the lowest dissociative ionisation here is e⁻ + Rh(MeCp) → Rh⁺ + MeCp + 2 e⁻, at 10.30 eV. It's the lowest in the other methods too.", "In ωB97M-V the lowest dissociative attachment here is e⁻ + Rh(MeCp) → Rh + MeCp⁻, at 1.59 eV. It's the lowest in the other methods too."]}, "structures": [{"species": "Rh(MeCp)", "spin": "triplet", "⟨S²⟩_in_ωB97M-V": 2.01, "spins_relaxed": ["singlet", "triplet"], "electronic_energies_of_other_low_spins_over_this_one_eV": {"singlet": {"ωB97M-V": 0.25, "PBE0-D3(BJ)": 0.26, "r²SCAN-D4": 0.23, "B2GP-PLYP-D3(BJ)": 0.25, "note": "This is a mixture of spins (⟨S²⟩ is 1.00 in ωB97M-V), so the pure singlet's gap may differ much. It's probably about twice as large."}}, "in_ωB97X-D3(BJ)": {"parts": [{"part": "Rh", "count": 1, "Hirshfeld_charge_e": 0.23, "Hirshfeld_spin": 1.58}, {"part": "MeCp", "count": 1, "distances_Å": {"Rh–C": [2.247, 2.247, 2.252, 2.252, 2.253]}, "Hirshfeld_charge_e": -0.23, "Hirshfeld_spin": 0.42}], "zero_point_energy_eV": 3.027, "atoms_Å": "Rh 0.000 0.000 0.000; C -0.822 -0.515 -2.027; C 0.301 0.360 -2.204; C 0.293 1.683 -2.917; C 1.453 -0.316 -1.684; C 1.045 -1.599 -1.194; C -0.363 -1.721 -1.406; H -1.841 -0.310 -2.356; H 1.081 2.348 -2.533; H -0.674 2.195 -2.797; H 0.467 1.548 -3.998; H 2.474 0.067 -1.707; H 1.698 -2.361 -0.769; H -0.973 -2.594 -1.173"}}, {"species": "Rh(MeCp)⁺", "spin": "doublet", "⟨S²⟩_in_ωB97M-V": 0.76, "spins_relaxed": ["doublet", "quartet"], "starts_relaxed": {"by the learned potential": 22, "by DFT": 3}, "in_ωB97X-D3(BJ)": {"parts": [{"part": "Rh", "count": 1, "Hirshfeld_charge_e": 0.55, "Hirshfeld_spin": 0.78}, {"part": "MeCp", "count": 1, "distances_Å": {"Rh–C": [2.113, 2.158, 2.161, 2.206, 2.207]}, "Hirshfeld_charge_e": 0.45, "Hirshfeld_spin": 0.22}], "zero_point_energy_eV": 3.04, "atoms_Å": "Rh 0.000 0.000 0.000; C -0.845 -0.575 -1.956; C 0.293 0.320 -2.068; C 0.274 1.677 -2.689; C 1.476 -0.378 -1.596; C 1.040 -1.589 -1.031; C -0.405 -1.710 -1.253; H -1.863 -0.357 -2.280; H 1.067 2.319 -2.280; H -0.702 2.167 -2.559; H 0.454 1.571 -3.772; H 2.494 0.012 -1.608; H 1.663 -2.329 -0.527; H -1.019 -2.556 -0.939"}}, {"species": "Rh(MeCp)⁻", "spin": "quartet", "⟨S²⟩_in_ωB97M-V": 3.76, "spins_relaxed": ["doublet", "quartet"], "electronic_energies_of_other_low_spins_over_this_one_eV": {"doublet": {"ωB97M-V": 0.25, "PBE0-D3(BJ)": 0.35, "r²SCAN-D4": 0.42, "B2GP-PLYP-D3(BJ)": 0.36, "note": "This is a mixture of spins (⟨S²⟩ is 1.75 in ωB97M-V), so the pure doublet's gap may differ much."}}, "starts_relaxed": {"by the learned potential": 28, "by DFT": 4}, "in_ωB97X-D3(BJ)": {"parts": [{"part": "Rh", "count": 1, "Hirshfeld_charge_e": -0.37, "Hirshfeld_spin": 2.59}, {"part": "MeCp", "count": 1, "distances_Å": {"Rh–C": [2.314, 2.316, 2.316, 2.328, 2.328]}, "Hirshfeld_charge_e": -0.63, "Hirshfeld_spin": 0.41}], "zero_point_energy_eV": 2.997, "atoms_Å": "Rh 0.000 0.000 0.000; C -1.914 0.975 0.866; C -2.109 0.786 -0.537; C -2.386 1.863 -1.550; C -2.089 -0.621 -0.785; C -1.879 -1.296 0.457; C -1.772 -0.308 1.479; H -1.894 1.939 1.378; H -1.884 2.803 -1.270; H -3.469 2.071 -1.642; H -2.013 1.572 -2.544; H -2.226 -1.095 -1.759; H -1.814 -2.376 0.599; H -1.610 -0.497 2.541"}}], "notes_on_the_results": {"doubts": ["ωB97M-V is 0.38 eV from CCSD(T) for e⁻ + Rh(MeCp) → Rh⁺ + MeCp + 2 e⁻, so the main value is unsure.", "CCSD(T) is unsure, since its triples move it by 0.64 eV for e⁻ + Rh(MeCp) → Rh⁺ + MeCp + 2 e⁻.", "The doublet of Rh lies too close to its quartet to be sure of its spin.", "The methods disagree on the spin of MeCp⁺: the singlet is lower in ωB97M-V, by up to 0.04 eV. The relaxed MeCp⁺ is taken as the triplet in every method.", "In the reference determinant of B2GP-PLYP-D3(BJ), Rh(MeCp)⁺ at the neutral's structure is a mixture of spins (⟨S²⟩ is 1.08, against 0.75 for a pure doublet), which makes B2GP-PLYP-D3(BJ) less sure."]}, "run_times": ["ωB97X-D3(BJ) relaxations of a neutral species, with its vibrations, and its single points in four functionals and with spin–orbit coupling, and its ions at that structure, its Hartree–Fock orbitals and its dipole in small fields, in PySCF (14 atoms): 1,792 s on 8 vCPUs (AMD EPYC).", "CCSD(T) in a quadruple-zeta basis, in PySCF, 6 runs (14 atoms): 2,105 to 5,085 s each on 32 vCPUs (AMD EPYC).", "search over the ions' shapes, conformers and spins, with the learned potential OrbMol-v2, 2 runs (13 to 14 atoms): 62 to 146 s each on 4 vCPUs (AMD EPYC).", "ωB97X-D3(BJ) relaxations of a cation, with its vibrations, and its single points in four functionals and with spin–orbit coupling, in PySCF (14 atoms): 524 s on 8 vCPUs (Intel Xeon).", "ωB97X-D3(BJ) relaxations of an anion, with its vibrations, and its single points in four functionals and with spin–orbit coupling, in PySCF (14 atoms): 1,096 s on 8 vCPUs (AMD EPYC).", "ωB97X-D3(BJ) relaxations of a neutral species, with its vibrations, and its single points in four functionals and with spin–orbit coupling, and its ions at that structure, its Hartree–Fock orbitals and its dipole in small fields, in PySCF, 2 runs (1 to 13 atoms): 111 to 669 s each on 4 vCPUs (AMD EPYC).", "CCSD(T) in a quadruple-zeta basis, in PySCF, 3 runs (1 atoms): 29 to 63 s each on 4 vCPUs (AMD EPYC).", "ωB97X-D3(BJ) relaxations of a cation, with its vibrations, and its single points in four functionals and with spin–orbit coupling, in PySCF, 2 runs (1 to 13 atoms): 38 to 481 s each on 4 vCPUs (AMD EPYC).", "ωB97X-D3(BJ) relaxations of an anion, with its vibrations, and its single points in four functionals and with spin–orbit coupling, in PySCF, 2 runs (1 to 13 atoms): 69 to 534 s each on 4 vCPUs (AMD EPYC).", "CCSD(T) in a quadruple-zeta basis, in PySCF, 6 runs (13 atoms): 183 to 767 s each on 8 vCPUs (AMD EPYC)."]}